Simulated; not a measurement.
{"formula": "MgFe2SnO6", "space_group": "R3", "property": "refractive index and optical absorption", "method": {"name": "r²SCAN+U by independent particles, moved to HSE06's gap, without excitons, local fields, phonons or spin–orbit coupling", "program": "dft", "known_error": "We have no test on magnets, and in our tests on 54 other crystals with direct gaps over 1.2 eV, it missed the refractive index measured below the gap by 3% on average."}, "notes": ["In a magnet one shift for all transitions is crude, and those within an ion's own shell, which colour many such crystals, are missing.", "The onsets share the error of HSE06's gap. In our tests on 44 magnetic insulators of 3d metals, HSE06 missed the measured gap, mostly an edge of absorption, by 0.7 eV on average, and was usually too wide.", "Coordinates of k are in the reciprocal axes of the conventional cell.", "The remaining notes are on the crystal's structure and ground state.", "In our tests on oxides, the gap in r²SCAN with a U missed measured ones by 0.5 eV on average, and was about as often too wide as too narrow.", "r²SCAN+U can choose the wrong magnetic order, or give one to a crystal that really has none."], "structure": {"cell": {"a": 5.162, "c": 13.922}, "sites": [["Mg", "3a", 0, 0, 0], ["Fe", "3a", 0, 0, 0.2113], ["Fe", "3a", 0, 0, 0.7095], ["Sn", "3a", 0, 0, 0.5016], ["O", "9b", 0.034, 0.3579, 0.7722], ["O", "9b", 0.0405, 0.6811, 0.2716]], "relaxed_in": "r²SCAN+U (U = 2.5 eV on Fe)", "starting_structure": "a calculated one from the Alexandria database"}, "values": {"refractive_index_at_long_wavelengths": 2.09, "electronic_permittivity": 4.37, "refractive_index_at_589_nm": 2.17, "refractive_index_at_589_nm_by_polarisation": {"across c": 2.19, "along c": 2.13}, "birefringence_at_long_wavelengths": 0.054, "birefringence_at_589_nm": 0.061, "abbe_number": 18, "onset_of_direct_absorption_at_1_per_μm_eV": 3.92, "onset_above_band_gap_eV": 0.16, "onset_of_direct_absorption_at_10_per_μm_eV": 4.03, "direct_absorption_at_589_nm_per_μm": 0, "efficiency_of_an_ideal_solar_cell_0.5_μm_thick_by_direct_absorption_percent": 0.1}, "ground_state": {"method": "r²SCAN+U", "program": "dft", "energy_above_hull_meV_per_atom": 36, "magnetic_order": "ferrimagnetic"}, "notes_on_the_results": {"notes": ["Every transition is moved up by 1.02 eV, which makes the least direct gap 3.82 eV, as in HSE06. The band gap in HSE06 is 3.76 eV, and without a phonon or the flip of a spin nothing is absorbed between the two.", "The transition across r²SCAN+U's least direct gap, at a point near k = (0, 0, 0.71), is weak: its Kane energy 2|p|²/m is 0.06 eV, as a mean over polarisations (0.08 across c and 0.00 along c). The first transition at that point whose mean Kane energy is 1 eV or more lies 1.91 eV higher.", "The polarisations' onsets lie close together: their spread, from where one reaches 1 per μm to where all do, is 0.02 eV.", "Up to 11 eV, the mean ε₂, smoothed, has peaks of 4.1 at 4.3 eV, 5.8 at 5.1 eV, 5.7 at 6.0 eV and 3.3 at 10.6 eV.", "The remaining notes are on the crystal's structure and ground state.", "Its opposed Fe moments are equal, as in an antiferromagnet, and it counts as ferrimagnetic only because no symmetry relates their sites."]}, "run_times": {"this_property": ["HSE06 single point with band energies (10 atoms, 4×4×4 k-mesh, bands at 2 k-points, spin-polarised): 32 s on 16 vCPUs (AMD EPYC).", "r²SCAN+U single point with independent-particle optics, 2 runs (10 atoms, 7×7×7 k-mesh, spin-polarised): 70 s (1 k-point for the optics, 26 empty bands) and 16 min (36 empty bands) on 4 vCPUs (AMD EPYC).", "Together these used 76 vCPU-minutes."]}}